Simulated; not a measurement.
{"formula": "La2Se2S", "space_group": "Ibam", "property": "Bader charges", "method": {"name": "r²SCAN+rVV10, with Bader's analysis of the density", "program": "our DFT code", "known_error": "In our tests on over 100 crystals, our DFT code's and VASP's mean charges of an element differed by 0.01 e in the median, and by about 0.3 e at most, in perchlorates, where our DFT code's match a calculation with all the electrons."}, "notes": ["A Bader charge is not an oxidation state: in a salt it's usually smaller, and in an alloy it also counts how the atoms share the space.", "Our own script averages the atoms' charges, and gives any maximum of the density on a bond between two like atoms of a non-metal or metalloid to those atoms."], "caution": "The crystal's structure or ground state is in some doubt; see the notes after the results.", "structure": {"cell": {"a": 7.81, "b": 11.611, "c": 6.4}, "sites": [["La", "8j", 0.248, 0.1109, 0], ["Se", "8j", 0.1367, 0.3566, 0], ["S", "4a", 0, 0, 0.25]], "relaxed_in": "r²SCAN+rVV10", "starting_structure": "a calculated one from the Alexandria database"}, "values": {"mean_charges_e": {"La": 1.88, "Se": -1.28, "S": -1.22}, "mean_basin_volumes_Å3": {"La": 22.1, "Se": 36.6, "S": 27.5}}, "ground_state": {"method": "r²SCAN+rVV10", "program": "our DFT code", "energy_above_hull_meV_per_atom": 102, "magnetic_order": "none"}, "notes_on_the_results": {"notes": ["The remaining notes are on the crystal's structure and ground state.", "At its size, the gap in r²SCAN+rVV10 is typically 20 to 40% too narrow, by our tests, and can be under half the real one."]}, "run_times": {"this_property": ["Our DFT code, r²SCAN+rVV10 single point with Bader charges (10 atoms, 144 k-points): 50 s on 4 vCPUs (Intel Xeon)."]}}